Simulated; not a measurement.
{"material": "Y(0001) on Sc₂O₃(110) (bixbyite structure)", "family": "metal films on oxides and halides", "design": {"metal": "Y(0001)", "substrate": "Sc2O3(110)"}, "interface": "Y(0001) on Sc₂O₃(110) (bixbyite structure)", "metal_structure": "hcp", "model": "A clean film on a clean face, at 0 K. It is strained to a common cell with at least six of its atoms to a layer, and never to a smaller one or a multiple of that, even where the two lattices match, so it usually meets the face at many different sites. The work of adhesion is the work to part them, or twice the metal's surface energy if that is less. The contact angle follows from it by the Young–Dupré equation.", "method": "r²SCAN+rVV10 with PAW at 450 eV, in the DFT code. The learned potential PET-MAD searched for the face's reconstruction and the film's placing, and DFT relaxed the lowest that it found, with the ceramic's lower half held and the film's outer layers rigid. There is no dipole correction. Each material's crystal and surface energy, and an insulator's band edges, were calculated once beforehand, and aren't among this design's timed runs.", "check_against_measurements": {"summary": "The work of adhesion was compared with published wetting, mostly read at second hand (Harding 1970, Ogino 1973, Li 1992, Gladkikh 2015, and others). Nearly all is of liquid drops, whose works were divided by 0.78, the median ratio of the liquids' measured tensions to the calculated surface energies. On 46 pairs, changes were 0.73 J/m² off, against 0.84 for predicting none, but changes of substrate alone were no better than predicting none, and Fe, Co and Ni on silica came out about 1 J/m² too low. So the least change is supported only for a change of metal. A single contact angle, fitted to all pairs, does better, at 0.60. Pairs that reacted in the laboratory were left out, though some are allowed here, such as Ti on MgO. The angle was not scored, and the height and the barrier are unchecked. Three pairs that were found later, on Y₂O₃ and BaTiO₃, were missed by 0.4 to 0.6 J/m², and leave those figures nearly as they are. Only 16 of the listed crystals were compared, so the rest are unchecked, as are films of Sb, Bi and compounds.", "properties": {"work of adhesion": {"bar": "missed, with an error in a change of 0.73 J/m² where at most 0.45 was allowed, and 73% of signs right where 80% were needed", "least_change_taken_as_resolved": "0.8 J/m²"}}, "failed": {"a work of adhesion's change between two substrates": "an error in a change of 0.68 J/m², against a bar of 0.45 and 0.60 for predicting no change"}}, "known_limit": "The work to part is the strained film's, while the metal's surface energy is the unstrained one. The contact angle, the cap on the work of adhesion and any interface energy therefore mix the two, and may be biased where the strain changes the film's area by over 5%, as it does in this cell. The size of that bias wasn't calculated.", "caution": "Some of these results are doubtful; see the notes after them.", "work_of_adhesion_J_per_m2": 1.73, "work_to_part_J_per_m2": 1.73, "work_to_part_before_sides_relax_J_per_m2": 2.59, "work_to_part_by_PET_MAD_J_per_m2": 1.5, "given_back_as_sides_relax_J_per_m2": {"film": 0.5, "ceramic": 0.36}, "contact_angle_degrees": 64, "metal_surface_energy_J_per_m2": 1.21, "ceramic_surface_energy_mean_of_both_faces_J_per_m2": 1.65, "first_layer_above_highest_ceramic_atom_angstrom": 1.81, "first_layer_to_nearest_ceramic_atom": {"Y–Sc": {"least_angstrom": 3.11, "mean_angstrom": 3.31, "film_atoms": 11, "film_atoms_near_the_least": 11, "near_means_within_angstrom": 0.35}, "Y–O": {"least_angstrom": 2.14, "mean_angstrom": 2.31, "film_atoms": 11, "film_atoms_near_the_least": 9, "near_means_within_angstrom": 0.35}}, "in_the_top_angstrom_of_a_cell_of_the_bare_face": "6 O and 4 Sc", "area_angstrom2": 136.2, "film_principal_strains": [0.0649, -0.0014], "angle_as_laid_between_film_shortest_in_plane_bond_and_face_shortest_repeat_degrees": 11.4, "k_mesh": [3, 2, 1], "electron_barrier_with_HSE06_edges_eV": 1.02, "ceramic_HSE06_gap_on_its_mesh_eV": 5.7, "barrier_range_over_the_middle_atoms_eV": 0.34, "barrier_definition": "The bulk's HSE06 conduction edge, lined up on the electrostatic potential at the slab's middle atoms, less the slab's r²SCAN+rVV10 Fermi level. The range is the span of those atoms' line-ups. That span is between single sites of a thin, relaxed slab, and isn't the mean's error. In 173 test designs the innermost atoms alone moved the mean by at most about 0.25 eV.", "bulk_HSE06_and_r2SCAN_edges_seconds_on_16_CPUs": 738, "structure_relaxed_by_PET_MAD": {"cell_angstrom": [[5.666, 8.012, 0.0], [-11.331, 8.012, 0.0], [0.0, 0.0, 34.165]], "elements": ["Sc", "Sc", "O", "O", "O", "O", "O", "O", "Sc", "Sc", "Sc", "Sc", "O", "O", "O", "O", "O", "O", "Sc", "Sc", "O", "O", "Sc", "Sc", "O", "O", "O", "O", "Sc", "Sc", "Sc", "Sc", "O", "O", "O", "O", "Sc", "Sc", "O", "O", "Sc", "Sc", "O", "O", "O", "O", "O", "O", "Sc", "Sc", "Sc", "Sc", "O", "O", "O", "O", "O", "O", "Sc", "Sc", "O", "O", "Sc", "Sc", "O", "O", "O", "O", "Sc", "Sc", "Sc", "Sc", "O", "O", "O", "O", "Sc", "Sc", "O", "O", "Sc", "Sc", "O", "O", "O", "O", "O", "O", "Sc", "Sc", "Sc", "Sc", "O", "O", "O", "O", "O", "O", "Sc", "Sc", "O", "O", "Sc", "Sc", "O", "O", "O", "O", "Sc", "Sc", "Sc", "Sc", "O", "O", "O", "O", "Sc", "Sc", "O", "O", "Sc", "Sc", "O", "O", "O", "O", "O", "O", "Sc", "Sc", "Sc", "Sc", "O", "O", "O", "O", "O", "O", "Sc", "Sc", "O", "O", "Sc", "Sc", "O", "O", "O", "O", "Sc", "Sc", "Sc", "Sc", "O", "O", "O", "O", "Sc", "Sc", "O", "O", "Y", "Y", "Y", "Y", "Y", "Y", "Y", "Y", "Y", "Y", "Y", "Y", "Y", "Y", "Y", "Y", "Y", "Y", "Y", "Y", "Y", "Y", "Y", "Y", "Y", "Y", "Y", "Y", "Y", "Y", "Y", "Y", "Y", "Y", "Y", "Y", "Y", "Y", "Y", "Y", "Y", "Y", "Y", "Y"], "positions_angstrom": [[1.056, 5.086, 5.617], [-1.777, 13.098, 5.617], [-5.975, 9.213, 5.5], [2.523, 9.213, 5.5], [-6.553, 14.744, 5.508], [-3.72, 6.732, 5.508], [0.433, 7.026, 5.58], [-8.065, 7.026, 5.58], [-7.3, 10.674, 5.794], [1.199, 10.674, 5.794], [-1.653, 6.725, 5.796], [-4.486, 14.737, 5.796], [-10.475, 8.684, 5.874], [-1.977, 8.684, 5.874], [-0.839, 4.728, 5.83], [-3.671, 12.741, 5.83], [2.112, 3.327, 5.669], [-0.72, 11.339, 5.669], [-4.054, 8.734, 5.96], [4.444, 8.734, 5.96], [-6.486, 11.991, 7.0], [-3.653, 3.979, 7.0], [1.596, 7.855, 7.01], [-6.903, 7.855, 7.01], [2.138, 5.746, 7.156], [-6.36, 5.746, 7.156], [-0.69, 2.316, 7.304], [-3.523, 10.328, 7.304], [-7.094, 13.99, 7.326], [-4.261, 5.977, 7.326], [1.361, 2.012, 7.245], [-1.472, 10.024, 7.245], [-7.857, 9.677, 7.42], [0.641, 9.677, 7.42], [-2.196, 6.198, 7.683], [-5.028, 14.211, 7.683], [-4.458, 12.124, 7.621], [-1.625, 4.112, 7.621], [3.655, 7.965, 7.674], [-4.843, 7.965, 7.674], [-7.31, 11.16, 8.888], [1.189, 11.16, 8.888], [-10.514, 8.743, 8.933], [-2.015, 8.743, 8.933], [0.821, 7.304, 8.915], [-7.677, 7.304, 8.915], [1.894, 3.238, 8.996], [-0.939, 11.25, 8.996], [1.614, 5.288, 9.134], [-6.884, 5.288, 9.134], [-4.035, 9.291, 9.107], [-1.202, 1.279, 9.107], [-0.41, 4.862, 9.195], [-3.242, 12.874, 9.195], [-7.555, 13.186, 9.267], [-4.722, 5.174, 9.267], [-5.269, 11.015, 9.269], [-2.437, 3.002, 9.269], [-1.206, 6.878, 9.362], [-9.705, 6.878, 9.362], [-4.995, 8.108, 10.507], [3.503, 8.108, 10.507], [-9.721, 9.876, 10.559], [-1.223, 9.876, 10.559], [-7.57, 10.054, 10.587], [0.928, 10.054, 10.587], [-5.253, 13.876, 10.77], [-2.42, 5.863, 10.77], [-7.082, 8.01, 10.808], [1.416, 8.01, 10.808], [-1.422, 4.009, 10.836], [-4.255, 12.021, 10.836], [-0.412, 2.149, 10.91], [-3.245, 10.161, 10.91], [1.897, 5.97, 11.083], [-6.601, 5.97, 11.083], [4.046, 6.153, 11.085], [-4.452, 6.153, 11.085], [-0.669, 7.912, 11.157], [-9.168, 7.912, 11.157], [-4.443, 9.157, 12.294], [-1.613, 1.144, 12.296], [-0.419, 4.996, 12.454], [-3.253, 13.008, 12.454], [1.904, 2.825, 12.432], [-0.935, 10.839, 12.437], [-5.255, 11.147, 12.502], [-2.424, 3.136, 12.502], [-1.613, 6.729, 12.545], [-4.446, 14.741, 12.54], [-7.279, 10.733, 12.558], [1.214, 10.736, 12.544], [-7.569, 12.79, 12.707], [-4.736, 4.779, 12.702], [-6.486, 8.751, 12.752], [2.01, 8.748, 12.748], [4.845, 7.286, 12.769], [-3.648, 7.289, 12.766], [1.62, 4.874, 12.787], [-6.882, 4.881, 12.802], [-9.277, 7.995, 14.012], [-0.788, 7.995, 14.03], [-1.24, 3.858, 14.04], [-4.077, 11.874, 14.04], [-3.503, 9.797, 14.081], [-0.684, 1.78, 14.081], [2.156, 6.34, 14.256], [-6.342, 6.331, 14.27], [-9.912, 9.994, 14.238], [-1.414, 10.009, 14.256], [4.255, 6.02, 14.303], [-4.25, 6.019, 14.296], [-5.006, 13.696, 14.419], [-2.167, 5.681, 14.429], [-7.839, 10.267, 14.635], [0.668, 10.26, 14.6], [-7.27, 8.177, 14.532], [1.224, 8.182, 14.527], [0.809, 3.985, 14.685], [-2.032, 12.004, 14.699], [-1.622, 7.144, 15.813], [-4.453, 15.156, 15.794], [-7.756, 12.79, 16.062], [-4.903, 4.773, 15.995], [-4.907, 11.298, 15.885], [-2.034, 3.276, 15.895], [4.725, 7.256, 15.974], [-3.756, 7.252, 15.974], [-4.057, 9.3, 16.029], [-1.224, 1.292, 16.052], [1.59, 5.279, 15.972], [-6.898, 5.253, 16.028], [-6.091, 8.888, 16.187], [2.379, 8.895, 16.216], [-10.395, 9.173, 16.138], [-1.856, 9.187, 16.183], [0.427, 6.98, 16.283], [-8.062, 6.963, 16.268], [-6.884, 10.901, 16.401], [1.632, 10.912, 16.31], [0.818, 4.253, 17.606], [-2.053, 12.161, 17.632], [-6.871, 13.94, 17.578], [-4.059, 5.914, 17.549], [-1.954, 6.144, 17.708], [-4.756, 14.187, 17.642], [-8.014, 9.869, 17.878], [0.508, 9.967, 17.914], [-1.373, 4.111, 17.712], [-4.21, 12.117, 17.659], [-7.076, 7.972, 17.72], [1.316, 8.043, 17.752], [2.594, 6.554, 18.342], [-5.979, 6.313, 18.249], [-3.699, 10.065, 17.951], [-0.789, 2.106, 18.018], [1.309, 2.251, 17.738], [-1.546, 10.176, 17.873], [-6.216, 12.032, 18.21], [-3.418, 3.972, 18.096], [1.328, 4.999, 19.674], [-0.615, 2.093, 20.257], [3.336, 7.332, 20.519], [-3.884, 9.653, 20.071], [-1.766, 6.812, 19.853], [1.465, 10.932, 19.784], [-6.061, 12.361, 20.444], [-5.318, 6.932, 20.464], [-1.729, 12.876, 19.762], [-8.062, 9.723, 20.23], [-10.068, 7.064, 19.736], [-0.028, 8.384, 22.657], [-1.261, 4.766, 22.749], [3.271, 9.348, 23.147], [-2.927, 11.487, 22.92], [-3.543, 7.698, 23.124], [-4.986, 4.278, 22.878], [-5.523, 14.439, 23.084], [-6.301, 10.328, 23.083], [-7.652, 6.978, 22.863], [2.432, 5.231, 22.954], [-10.061, 9.819, 23.087], [0.291, 6.341, 25.823], [-0.739, 2.699, 25.823], [3.896, 7.069, 25.823], [-2.284, 9.254, 25.823], [-3.315, 5.612, 25.823], [1.321, 9.983, 25.823], [-4.86, 12.168, 25.823], [-5.89, 8.526, 25.823], [-1.254, 12.896, 25.823], [-8.465, 11.44, 25.823], [-9.495, 7.798, 25.823], [-0.224, 8.526, 28.665], [-1.254, 4.884, 28.665], [3.381, 9.254, 28.665], [-2.8, 11.44, 28.665], [-3.83, 7.798, 28.665], [-4.86, 4.156, 28.665], [-5.375, 14.353, 28.665], [-6.405, 10.711, 28.665], [-7.435, 7.069, 28.665], [2.351, 5.612, 28.665], [-10.01, 9.983, 28.665]]}, "structure_relaxed_by_DFT": {"cell_angstrom": [[5.666, 8.012, 0.0], [-11.331, 8.012, 0.0], [0.0, 0.0, 34.165]], "elements": ["Sc", "Sc", "O", "O", "O", "O", "O", "O", "Sc", "Sc", "Sc", "Sc", "O", "O", "O", "O", "O", "O", "Sc", "Sc", "O", "O", "Sc", "Sc", "O", "O", "O", "O", "Sc", "Sc", "Sc", "Sc", "O", "O", "O", "O", "Sc", "Sc", "O", "O", "Sc", "Sc", "O", "O", "O", "O", "O", "O", "Sc", "Sc", "Sc", "Sc", "O", "O", "O", "O", "O", "O", "Sc", "Sc", "O", "O", "Sc", "Sc", "O", "O", "O", "O", "Sc", "Sc", "Sc", "Sc", "O", "O", "O", "O", "Sc", "Sc", "O", "O", "Sc", "Sc", "O", "O", "O", "O", "O", "O", "Sc", "Sc", "Sc", "Sc", "O", "O", "O", "O", "O", "O", "Sc", "Sc", "O", "O", "Sc", "Sc", "O", "O", "O", "O", "Sc", "Sc", "Sc", "Sc", "O", "O", "O", "O", "Sc", "Sc", "O", "O", "Sc", "Sc", "O", "O", "O", "O", "O", "O", "Sc", "Sc", "Sc", "Sc", "O", "O", "O", "O", "O", "O", "Sc", "Sc", "O", "O", "Sc", "Sc", "O", "O", "O", "O", "Sc", "Sc", "Sc", "Sc", "O", "O", "O", "O", "Sc", "Sc", "O", "O", "Y", "Y", "Y", "Y", "Y", "Y", "Y", "Y", "Y", "Y", "Y", "Y", "Y", "Y", "Y", "Y", "Y", "Y", "Y", "Y", "Y", "Y", "Y", "Y", "Y", "Y", "Y", "Y", "Y", "Y", "Y", "Y", "Y", "Y", "Y", "Y", "Y", "Y", "Y", "Y", "Y", "Y", "Y", "Y"], "positions_angstrom": [[1.056, 5.086, 5.617], [-1.777, 13.098, 5.617], [-5.975, 9.213, 5.5], [2.523, 9.213, 5.5], [-6.553, 14.744, 5.508], [-3.72, 6.732, 5.508], [0.433, 7.026, 5.58], [-8.065, 7.026, 5.58], [-7.3, 10.674, 5.794], [1.199, 10.674, 5.794], [-1.653, 6.725, 5.796], [-4.486, 14.737, 5.796], [-10.475, 8.684, 5.874], [-1.977, 8.684, 5.874], [-0.839, 4.728, 5.83], [-3.671, 12.741, 5.83], [2.112, 3.327, 5.669], [-0.72, 11.339, 5.669], [-4.054, 8.734, 5.96], [4.444, 8.734, 5.96], [-6.486, 11.991, 7.0], [-3.653, 3.979, 7.0], [1.596, 7.855, 7.01], [-6.903, 7.855, 7.01], [2.138, 5.746, 7.156], [-6.36, 5.746, 7.156], [-0.69, 2.316, 7.304], [-3.523, 10.328, 7.304], [-7.094, 13.99, 7.326], [-4.261, 5.977, 7.326], [1.361, 2.012, 7.245], [-1.472, 10.024, 7.245], [-7.857, 9.677, 7.42], [0.641, 9.677, 7.42], [-2.196, 6.198, 7.683], [-5.028, 14.211, 7.683], [-4.458, 12.124, 7.621], [-1.625, 4.112, 7.621], [3.655, 7.965, 7.674], [-4.843, 7.965, 7.674], [-7.31, 11.16, 8.888], [1.189, 11.16, 8.888], [-10.514, 8.743, 8.933], [-2.015, 8.743, 8.933], [0.821, 7.304, 8.915], [-7.677, 7.304, 8.915], [1.894, 3.238, 8.996], [-0.939, 11.25, 8.996], [1.614, 5.288, 9.134], [-6.884, 5.288, 9.134], [-4.035, 9.291, 9.107], [-1.202, 1.279, 9.107], [-0.41, 4.862, 9.195], [-3.242, 12.874, 9.195], [-7.555, 13.186, 9.267], [-4.722, 5.174, 9.267], [-5.269, 11.015, 9.269], [-2.437, 3.002, 9.269], [-1.206, 6.878, 9.362], [-9.705, 6.878, 9.362], [-4.995, 8.108, 10.507], [3.503, 8.108, 10.507], [-9.721, 9.876, 10.559], [-1.223, 9.876, 10.559], [-7.57, 10.054, 10.587], [0.928, 10.054, 10.587], [-5.253, 13.876, 10.77], [-2.42, 5.863, 10.77], [-7.082, 8.01, 10.808], [1.416, 8.01, 10.808], [-1.422, 4.009, 10.836], [-4.255, 12.021, 10.836], [-0.412, 2.149, 10.91], [-3.245, 10.161, 10.91], [1.897, 5.97, 11.083], [-6.601, 5.97, 11.083], [4.046, 6.153, 11.085], [-4.452, 6.153, 11.085], [-0.669, 7.912, 11.157], [-9.168, 7.912, 11.157], [-4.458, 9.155, 12.314], [-1.627, 1.144, 12.32], [-0.406, 4.996, 12.415], [-3.245, 13.008, 12.411], [1.892, 2.834, 12.399], [-0.943, 10.831, 12.406], [-5.263, 11.153, 12.471], [-2.431, 3.142, 12.471], [-1.619, 6.723, 12.574], [-4.454, 14.733, 12.567], [-7.29, 10.732, 12.586], [1.205, 10.73, 12.568], [-7.568, 12.789, 12.678], [-4.734, 4.771, 12.659], [-6.488, 8.741, 12.722], [2.009, 8.733, 12.726], [4.841, 7.281, 12.745], [-3.651, 7.285, 12.735], [1.622, 4.879, 12.835], [-6.881, 4.872, 12.83], [-9.299, 8.007, 13.962], [-0.806, 8.001, 13.993], [-1.214, 3.856, 14.036], [-4.055, 11.866, 14.033], [-3.504, 9.787, 14.043], [-0.682, 1.781, 14.045], [2.168, 6.347, 14.256], [-6.335, 6.333, 14.233], [-9.921, 10.004, 14.237], [-1.425, 10.008, 14.267], [4.254, 6.007, 14.318], [-4.255, 6.006, 14.299], [-4.998, 13.687, 14.386], [-2.161, 5.673, 14.391], [-7.846, 10.268, 14.585], [0.657, 10.251, 14.554], [-7.29, 8.16, 14.532], [1.207, 8.169, 14.545], [0.821, 4.013, 14.678], [-2.03, 12.01, 14.656], [-1.639, 7.144, 15.821], [-4.453, 15.157, 15.797], [-7.725, 12.765, 15.992], [-4.887, 4.751, 15.902], [-4.902, 11.3, 15.831], [-2.042, 3.276, 15.834], [4.719, 7.246, 15.926], [-3.772, 7.237, 15.912], [-4.068, 9.274, 16.033], [-1.237, 1.276, 16.069], [1.62, 5.33, 16.07], [-6.882, 5.272, 16.076], [-6.099, 8.886, 16.104], [2.368, 8.895, 16.171], [-10.404, 9.174, 16.088], [-1.873, 9.194, 16.16], [0.405, 7.018, 16.236], [-8.072, 6.986, 16.188], [-6.877, 10.894, 16.394], [1.61, 10.901, 16.301], [0.748, 4.241, 17.566], [-2.1, 12.095, 17.538], [-6.89, 13.927, 17.558], [-4.096, 5.894, 17.529], [-1.953, 6.097, 17.624], [-4.733, 14.146, 17.592], [-8.005, 9.874, 17.814], [0.462, 10.005, 17.832], [-1.41, 4.085, 17.634], [-4.226, 12.09, 17.603], [-7.031, 7.973, 17.693], [1.3, 8.064, 17.76], [2.469, 6.404, 18.132], [-6.114, 6.168, 17.998], [-3.738, 10.049, 17.887], [-0.813, 2.108, 17.93], [1.332, 2.226, 17.686], [-1.588, 10.107, 17.904], [-6.213, 12.004, 18.18], [-3.435, 3.946, 18.028], [1.214, 4.979, 19.622], [-0.589, 1.972, 20.122], [3.279, 7.294, 20.414], [-4.174, 9.573, 19.928], [-1.876, 6.793, 19.758], [1.444, 10.922, 19.734], [-6.094, 12.385, 20.421], [-5.298, 6.856, 20.513], [-1.778, 12.998, 19.564], [-8.071, 9.646, 20.167], [-10.156, 7.069, 19.643], [-0.006, 8.349, 22.366], [-1.314, 4.691, 22.534], [3.277, 9.282, 23.06], [-2.876, 11.501, 22.583], [-3.509, 7.713, 23.041], [-4.991, 4.21, 22.827], [-5.455, 14.505, 22.97], [-6.253, 10.286, 22.994], [-7.657, 6.96, 22.815], [2.415, 5.225, 22.858], [-10.072, 9.849, 22.991], [0.33, 6.356, 25.676], [-0.7, 2.714, 25.676], [3.936, 7.084, 25.676], [-2.245, 9.269, 25.676], [-3.275, 5.627, 25.676], [1.36, 9.998, 25.676], [-4.82, 12.183, 25.676], [-5.85, 8.541, 25.676], [-1.215, 12.911, 25.676], [-8.426, 11.454, 25.676], [-9.456, 7.812, 25.676], [-0.185, 8.541, 28.518], [-1.215, 4.899, 28.518], [3.42, 9.269, 28.518], [-2.76, 11.454, 28.518], [-3.79, 7.812, 28.518], [-4.82, 4.17, 28.518], [-5.335, 14.368, 28.518], [-6.365, 10.726, 28.518], [-7.396, 7.084, 28.518], [2.39, 5.627, 28.518], [-9.971, 9.998, 28.518]]}, "notes_on_the_results": {"warnings": ["The first layer's atoms have moved sideways against one another by 1.3 Å in rms, so that layer has turned or rearranged under the rest of the film, and the results are for that structure. In PET-MAD this placing takes 1.50 J/m² to part, against a median of 1.41 for all 16."]}, "run_times": ["search of a film's placings with PET-MAD (204 atoms): 192 s on 16 vCPUs (AMD EPYC).", "r²SCAN+rVV10 relaxation of a slab, 6 runs (44 to 204 atoms): 36 to 1,928 s each on 16 vCPUs (AMD EPYC, Intel Xeon).", "r²SCAN+rVV10 levels of a slab (204 atoms): 287 s on 16 vCPUs (Intel Xeon)."]}